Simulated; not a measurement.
{"formula": "SrAgHg2F8", "space_group": "I-4m2", "property": "magnetic ground state among collinear orders", "method": {"name": "r²SCAN", "program": "dft", "known_error": "On insulators without a U in our tests, it told rightly whether a magnet has a net moment or is an antiferromagnet in 124 of 135, missed measured ordered moments by 0.4 μB on average, and gave an order to 9 of 22 that really have none. Its competing phases and elements may have used any of our builds. Put on one zero, their energies agreed within 0.13 meV per atom in nine of ten, but about one magnetic run in fifty ended in another state."}, "notes": ["The moments are spins alone, and a site's is that within a sphere whose radius is about 0.4 of its atom's shortest bond.", "The values with spin–orbit coupling rest on a further run, with no atom moved and the spins started along c. All the others leave it out.", "With spin–orbit coupling a gap in r²SCAN is usually too narrow, so it needn't be nearer the real one than the gap without."], "caution": "Some of these results are doubtful; see the notes after them.", "structure": {"cell": {"a": 5.595, "c": 11.043}, "sites": [["Ag", "2a", 0, 0, 0], ["Sr", "2c", 0, 0.5, 0.25], ["Hg", "2b", 0, 0, 0.5], ["Hg", "2d", 0, 0.5, 0.75], ["F", "16j", 0.2422, 0.2528, 0.8787]], "relaxed_in": "r²SCAN", "starting_structure": "a calculated one from the Alexandria database"}, "values": {"magnetic_order": "ferromagnetic", "kind_of_order_is_decided_in_this_method": false, "net_moment_μB_per_formula_unit": 1.0, "magnetisation_T": 0.067, "site_moments_μB": {"Ag": 0.58, "F": 0.05}, "with_spin_orbit": {"sizes_of_spin_moments_μB": {"Ag": 0.5}, "net_spin_moment_μB_per_formula_unit": 0.92}, "without_it_on_the_same_k_points": {"sizes_of_spin_moments_μB": {"Ag": 0.58}, "net_spin_moment_μB_per_formula_unit": 1.0}, "list_of_orders": [{"order": "parallel spins", "energy_meV_per_magnetic_atom": 0}, {"order": "spins opposed in all of the Ag–Ag pairs at 5.59 Å and half at 6.79 Å", "energy_meV_per_magnetic_atom": 0.0}, {"order": "spins opposed in half of the Ag–Ag pairs at 5.59 Å and half at 6.79 Å", "energy_meV_per_magnetic_atom": 0.5}, {"order": "spins opposed in none of the Ag–Ag pairs at 5.59 Å and all at 6.79 Å", "energy_meV_per_magnetic_atom": 2.5}]}, "ground_state": {"method": "r²SCAN", "program": "dft", "energy_above_hull_meV_per_atom": 77}, "notes_on_the_results": {"notes": ["By their coarse meshes of k-points, the list's energies can be several meV off.", "The magnetic order is undecided, since the lowest states are too close to rank with confidence. One of them has opposed spins and no net moment, and the values are for another.", "This is the lowest state found from five collinear starts. The list's distances and energies, per Ag, are from rougher runs with fewer k-points, on the structure relaxed from parallel spins. With the full k-points, and relaxed only where that promised a gain, the best other state lies within 0.1 meV per Ag of it. The gap depends on the order: in r²SCAN and on the same k-points, another state, with opposed spins and no net moment, has a gap that is 0.10 eV wider. The list leaves out the state without moments, which lies at +154.", "Without a U, the gap in r²SCAN of a compound with moments on an open d shell can be several times too narrow."]}}